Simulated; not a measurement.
{"formula": "NaIn2AcBr6", "space_group": "R3", "property": "effective masses", "method": {"name": "r²SCAN+rVV10 without spin–orbit coupling or phonons, as the bare bands' conductivity masses, averaged over each edge's carriers at 300 K", "program": "The DFT code and BoltzTraP2 26.3.1"}, "notes": ["A carrier's mass is the harmonic mean over directions.", "The distance to the next band is the least at one k-point, among the states within 0.1 eV of the edge.", "Spin–orbit coupling on its heavy atoms can change the masses markedly.", "Coordinates of k are in the reciprocal axes of the conventional cell.", "The remaining notes are on the crystal's structure and ground state.", "The gap of a halide in r²SCAN+rVV10 is typically 25 to 35% too narrow, by our tests."], "caution": "Some of these results are doubtful; see the notes after them.", "values": {"electron_mass_mₑ": 1.6, "electron_masses_by_direction_mₑ": {"in the ab plane": 2.8, "along c": 0.83}, "electron_density_of_states_mass_mₑ": 3.7, "effective_density_of_conduction_states_at_300_K_per_cm3": 1.8e+20, "conduction_bottom_at": "zone-boundary point k = (0, 0, 1.5)", "distance_to_the_next_conduction_band_eV": 0.13, "hole_mass_mₑ": 4.5, "hole_masses_by_direction_mₑ": {"in the ab plane": 4.0, "along c": 5.9}, "hole_density_of_states_mass_mₑ": 6.0, "effective_density_of_valence_states_at_300_K_per_cm3": 3.7e+20, "valence_top_at": "near k = (0, 0, 1)", "distance_to_the_next_valence_band_eV": 0.03}, "structure": {"cell": {"a": 8.098, "c": 19.286}, "sites": [["Na", "3a", 0, 0, 0], ["In", "3a", 0, 0, 0.2195], ["In", "3a", 0, 0, 0.7251], ["Ac", "3a", 0, 0, 0.5038], ["Br", "9b", 0.0284, 0.6155, 0.7648], ["Br", "9b", 0.0227, 0.4047, 0.2707]], "relaxed_in": "r²SCAN+rVV10", "starting_structure": "a calculated one from the Alexandria database"}, "ground_state": {"method": "r²SCAN+rVV10", "program": "dft", "energy_above_hull_meV_per_atom": 94, "magnetic_order": "none"}, "notes_on_the_results": {"notes": ["HSE06 puts the conduction bottom at zone-boundary point k = (0, 0.5, 1), so the electrons' masses may differ from these."], "on_the_method": {"known_error": "We have no test on bands as narrow as its holes', whose masses depend strongly on the functional, and whose real carriers often hop as small polarons, while in our tests the electrons' masses of 12 semiconductors were 8% off HSE06's."}}, "run_times": {"this_property": ["r²SCAN+rVV10 single point with band energies, 2 runs (10 atoms, 3×3×3 k-mesh): 47 s (bands at 1 k-point) and 52 s (bands at 30 k-points) on 4 vCPUs (Intel Xeon).", "r²SCAN+rVV10 single point with band energies, 4 runs (10 atoms, 3×3×3 k-mesh): from 47 s (bands at 228 k-points) to 2.5 min (bands at 320 k-points) on 16 vCPUs (Intel Xeon), summing to 5.7 min.", "BoltzTraP2, band interpolation and Boltzmann transport (10 atoms, 5 bands, 486 irreducible k-points): 4 s on 4 vCPUs (AMD EPYC).", "Together these used 99 vCPU-minutes."]}}